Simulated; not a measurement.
{"formula": "LuC2", "space_group": "I4/mmm", "property": "relaxed structure and ground state", "method": {"name": "vdW-DF3-opt2", "program": "VASP 6.6.1", "in_general": "The crystal is relaxed with density functional theory in VASP, a plane-wave PAW code, using vdW-DF3-opt2, a nonlocal van der Waals functional, with spin. DFT starts from a learned potential's guess (PET-MAD or PET-OMat) where that lies near the starting structure, and from the starting structure too where the guess goes far. A few collinear magnetic orders are tried wherever a moment survives, and the relaxation keeps the starting symmetry unless such an order lowers it. All this is at 0 K, for perfectly ordered crystals, without zero-point energy, spin–orbit coupling or a Hubbard U. VASP gives the energies, forces and stresses, and our own optimiser moves the atoms and the cell, with the stress corrected for the finite cutoff."}, "values": {"volume_Å3_per_atom": 12.57, "density_g_per_cm3": 8.76, "formation_energy_eV_per_atom": -0.238, "band_gap_eV": 0.0, "magnetic_order": "none"}, "structure": {"cell": {"a": 3.539, "c": 6.023}, "sites": [["Lu", "2a", 0, 0, 0], ["C", "4e", 0, 0, 0.3917]], "relaxed_in": "vdW-DF3-opt2", "starting_structure": "a calculated one from the Materials Project", "before_relaxation": {"space_group": "I4/mmm", "cell": {"a": 3.566, "c": 6.058}, "sites": [["Lu", "2a", 0, 0, 0], ["C", "4e", 0, 0, 0.3921]]}}, "notes_on_the_results": {"notes": ["Relaxed LuC₂: space group I4/mmm, 3 atoms in the primitive cell, 12.57 Å³ per atom, 8.76 g/cm³", "Neighbours: Lu has 10 C (2 at 2.36 and 8 at 2.59 Å) and 4 Lu at 3.54 Å. C has 1 C at 1.30 Å and 5 Lu (1 at 2.36 and 4 at 2.59 Å).", "Formation energy: −0.238 eV per atom, from hcp Lu (space group P6_3/mmc) and graphite (space group P6_3/mmc).", "Magnetism: no moments. No lower state came from starting with parallel spins.", "Band gap (vdW-DF3-opt2): none, so it is a metal. The density of states at the Fermi level, averaged over about 0.1 eV, is 0.24 per eV per atom."]}, "run_times": {"this_calculation": ["VASP, vdW-DF3-opt2 single point, 3 runs (3 atoms, light settings): from 18 s (600 k-points) to 28 s (600 k-points, spin-polarised) on 16 vCPUs, summing to 67 s.", "The learned potential PET-OMat, finite-difference Hessian to precondition DFT's relaxation, 2 runs (3 atoms): 11 to 16 s each on 4 vCPUs (AMD EPYC).", "VASP, vdW-DF3-opt2 relaxation, 2 runs (3 atoms, 3 steps): 50 s (576 k-points) and 97 s (15×15×15 k-mesh) on 16 vCPUs.", "VASP, vdW-DF3-opt2 single point with band energies (3 atoms, 1,152 k-points, bands at 307 k-points): 37 s on 16 vCPUs (AMD EPYC).", "Together these used 69 vCPU-minutes."]}}